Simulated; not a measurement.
{"formula": "Sc2GeTe4", "space_group": "C2/m", "property": "relaxed structure and formation energy", "method": {"name": "r²SCAN+rVV10", "program": "our DFT code", "known_error": "On compounds with a large volume per atom in our tests, it missed measured formation enthalpies by 0.06 eV per atom and volumes by 1.7% on average. Its competing phases and elements may have used any of our builds. Put on one zero, their energies agreed within 0.13 meV per atom in nine of ten, but about one magnetic run in fifty ended in another state."}, "notes": ["A learned potential took the relaxation's first steps, and DFT finished it. No distortion of lower symmetry was looked for, except any that an order of spins or orbitals brings, so the crystal may be unstable against one.", "The values with spin–orbit coupling rest on a further run, with no atom moved. All the others leave it out.", "The hull is built from a list of measured and predicted phases of these elements, in the same method. Most of those were relaxed by a learned potential and then loosely by DFT, which in a few left the potential's cell as it was.", "In our tests the cohesive energies of 22 transition metals missed by 0.4 eV per atom on average, and a compound carries its elements' errors in proportion.", "A label such as Te1 counts that element's sites, in the structure's order.", "The formation energy is relative to hcp Sc (ferromagnetic in r²SCAN+rVV10, unlike the real metal; the moments lower that metal by about 40 meV per Sc atom), diamond Ge and trigonal Te.", "Our list of phases has no other structure of this formula, so none was compared.", "With spin–orbit coupling a gap in r²SCAN+rVV10 is usually too narrow, so it needn't be nearer the real one than the gap without."], "caution": "Some of these results are doubtful; see the notes after them.", "structure": {"cell": {"a": 15.418, "b": 4.139, "c": 7.21, "beta": 116.27}, "sites": [["Sc", "4i", 0.2596, 0, 0.2782], ["Ge", "2a", 0, 0, 0], ["Te", "4i", 0.1211, 0, 0.4554], ["Te", "4i", 0.3653, 0, 0.0242]], "relaxed_in": "r²SCAN+rVV10", "before_relaxation": {"source": "a calculated one from the Alexandria database", "space_group": "C2/m", "cell": {"a": 15.587, "b": 4.166, "c": 7.247, "beta": 115.98}, "sites": [["Sc", "4i", 0.2589, 0, 0.2788], ["Ge", "2a", 0, 0, 0], ["Te", "4i", 0.1219, 0, 0.4569], ["Te", "4i", 0.3639, 0, 0.0225]]}}, "values": {"formation_energy_eV_per_atom": -0.997, "energy_above_hull_meV_per_atom": 52, "cohesive_energy_eV_per_atom": 4.21, "band_gap_eV": 0.46, "gap_is_direct": false, "least_direct_gap_eV": 0.87, "density_g_per_cm3": 5.42, "volume_Å3_per_atom": 29.47, "magnetic_order": "none", "formation_energy_with_spin_orbit_eV_per_atom": -0.989, "band_gap_with_spin_orbit_eV": 0.34, "least_direct_gap_with_spin_orbit_eV": 0.71, "dimensions_of_bonding": 3, "is_polar": false, "nearest_neighbours_Å": {"Sc–Te": 2.87, "Ge–Te": 2.97}, "neighbours": {"Sc": "6 Te at 2.87 to 3.00 Å [ScTe₆ octahedron, angles 84 to 95°]", "Ge": "6 Te (2 at 2.97 and 4 at 2.99 Å) [GeTe₆ octahedron]", "Te1": "3 Sc (2 at 2.87 and 1 at 2.93 Å) and 1 Ge at 2.97 Å", "Te2": "3 Sc (1 at 2.94 and 2 at 3.00 Å) and 2 Ge at 2.99 Å"}, "shortest_distances_of_other_pairs_Å": {"Sc–Ge": 3.6, "Sc–Sc": 3.93}, "lowest_mixture_of_other_formulas": [{"formula": "Sc2Te3", "space_group": "Fddd", "share_of_atoms": 0.714, "formation_energy_eV_per_atom": -1.442, "structure_is_from": "the Materials Project"}, {"formula": "GeTe", "space_group": "R-3m", "share_of_atoms": 0.286, "formation_energy_eV_per_atom": -0.069, "structure_is_from": "Alexandria"}], "energy_above_that_mixture_meV_per_atom": 52}, "repeats": [{"of": "relaxation and ground state", "report": ["VASP relaxed Sc₂GeTe₄ again in r²SCAN+rVV10, from our DFT code's structure but with its own starting spins, with VASP's own PAW files and energies of the elements. Our DFT code's values are in brackets.", "It has space group C2/m, with a = 15.405 Å (15.418 Å), b = 4.151 Å (4.139 Å), c = 7.213 Å (7.210 Å), β = 116.19° (116.27°), and no atom shifted by more than 0.009 Å within the cell.", "Formation energy: −0.993 eV per atom (−0.997).", "Volume: 29.56 Å³ per atom (29.47).", "Gap: 0.46 eV (0.46)."], "run_times": {"this_calculation": ["The learned potential PET-OMat, finite-difference Hessian to precondition DFT's relaxation (7 atoms): 12 s on 4 vCPUs (AMD EPYC)."]}}], "notes_on_the_results": {"notes": ["With a gap as narrow as this crystal's, r²SCAN+rVV10 can put the wrong valley lowest, as it does in Ge.", "Through its 6 Te, Sc shares a face with 1 Ge, edges with 6 Sc, and corners with 6 Ge. Through its 6 Te, Ge shares faces with 2 Sc, edges with 2 Ge, and corners with 12 Sc.", "The relaxed crystal is itself among the listed phases, one from Alexandria.", "No moments survive from a start with parallel spins.", "The band gap is indirect, from a point near k = (1, 0.04, 0) to the zone-boundary point k = (0.5, 0.5, −0.5). The least direct gap lies at a point near k = (0.86, 0, −0.33). Here k is in the reciprocal axes of the conventional cell.", "In r²SCAN+rVV10, a gap as narrow as this crystal's is often half the real one, or less."]}, "run_times": {"relaxation_and_ground_state": ["The learned potential PET-MAD, first guess at the structure, which DFT may not use (7 atoms): 10 s on 4 vCPUs (AMD EPYC).", "Our DFT code, r²SCAN+rVV10 single point, 4 runs (7 atoms): from 4 s (60 k-points) to 14 s (200 k-points) on 4 vCPUs, summing to 38 s.", "Our DFT code, r²SCAN+rVV10 relaxation (7 atoms, 96 k-points, 5 steps): 36 s on 4 vCPUs (Intel Xeon).", "Our DFT code, r²SCAN+rVV10 single point with band energies, 3 runs (7 atoms, 135 k-points): from 8 s (bands at 35 k-points) to 15 s (bands at 205 k-points) on 4 vCPUs (AMD EPYC 9R45), summing to 33 s.", "Our DFT code, r²SCAN+rVV10+SOC single point with band energies (7 atoms, 60 k-points, bands at 14 k-points): 9 s on 16 vCPUs (AMD EPYC).", "Our DFT code, r²SCAN+rVV10+SOC single point with band energies (7 atoms, 60 k-points, with a search for the band edges over many further k-points): 3 s on one H100 GPU.", "Together these used 10 vCPU-minutes and 3 s of an H100."]}}